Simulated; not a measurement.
{"formula": "Y6SbTe2Se3", "space_group": "C2/m", "property": "Mössbauer parameters", "of": {"nucleus": "121Sb"}, "method": {"name": "r²SCAN+rVV10", "program": "dft", "known_error": "In our tests its isomer shifts missed 16 measured ones by 0.5 mm/s on average, and its quadrupole couplings missed 83 measured ones of various elements, three of them Sb's, by 10% in the median."}, "notes": ["The parameters are for atoms at rest. Velocities are for the γ ray of 37.13 keV. The coupling is eQVzz, for the ground level's tabulated quadrupole moment Q of −543 mb (Stone, IAEA, INDC(NDS)-0833, 2021).", "The isomer shift is against InSb, from the density at the nucleus by a straight line that is fitted to the measured shifts of 16 sites. In our tests that line put InSb itself at +0.47 mm/s, and not at zero. How well it ranks similar crystals hasn't been tested.", "Spin–orbit coupling is left out, which can move the gradients at and beside Sb and Te. In our tests it moved some heavy elements' by next to nothing, and Bi's in Bi₂Se₃ by over half."], "caution": "Some of these results are doubtful; see the notes after them.", "structure": {"cell": {"a": 7.273, "b": 12.573, "c": 7.322, "beta": 109.3}, "sites": [["Y", "4i", 0.23, 0, 0.7206], ["Y", "8j", 0.2464, 0.3372, 0.7234], ["Sb", "2a", 0, 0, 0], ["Te", "4g", 0, 0.3343, 0], ["Se", "2d", 0, 0.5, 0.5], ["Se", "4h", 0, 0.1707, 0.5]], "relaxed_in": "r²SCAN+rVV10", "starting_structure": "a calculated one from the Alexandria database"}, "values": {"sites": {"Sb": {"isomer_shift_mm_per_s": 1.75, "quadrupole_coupling_mm_per_s": -0.23, "Vzz_1e21_V_per_m2": 0.52, "asymmetry": 0.18, "Vzz_axis": "at 44° to its shortest bond (to Y)"}}}, "ground_state": {"method": "r²SCAN+rVV10", "program": "dft", "energy_above_hull_meV_per_atom": 27, "magnetic_order": "none"}, "notes_on_the_results": {"notes": ["At Sb, a coarser mesh of k-points changes the quadrupole coupling by 0.04 mm/s.", "By Löwdin's projections, Sb's valence shell holds 1.49 s and 4.02 p electrons, of which the p orbital along the axis of Vzz holds 1.33 electrons, and the two across it 1.34 each on average. These counts move charge from anions to cations, so they compare only between sites with like neighbours, and to about 0.03 electron. In our tests an imbalance of under 0.2 electron followed the gradient poorly. In a few test crystals an s electron was worth about −19 mm/s of shift, and a p electron +1."]}, "run_times": {"this_property": ["r²SCAN+rVV10 single point with electric field gradients, 2 runs (12 atoms): 17 s (288 k-points) and 38 s (600 k-points) on 16 vCPUs (AMD EPYC).", "r²SCAN+rVV10 single point (12 atoms, 288 k-points): 21 s on 16 vCPUs (AMD EPYC).", "Together these used 20 vCPU-minutes."]}}